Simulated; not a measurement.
{"formula": "Mg6ZnVO8", "space_group": "P4/mmm", "property": "altermagnetism and spin splitting", "method": {"name": "r²SCAN+U (U = 1 eV on V)", "program": "dft", "known_error": "Its classing of a given order agreed with a second analysis for all 137 antiferromagnets in our tests, so it is as sure as the calculated order and structure."}, "notes": ["In the calculated order, spins are opposed in all of the V–V pairs at 4.23 Å and in none at 5.99 Å. The real crystal's pattern can be another.", "The remaining notes are on the crystal's structure and ground state.", "In our tests on oxides, the gap in r²SCAN with a U missed measured ones by 0.5 eV on average, and was about as often too wide as too narrow.", "r²SCAN+U can choose the wrong magnetic order, or give one to a crystal that really has none."], "values": {"is_altermagnet": false, "largest_spin_moment_within_a_sphere_μB": 2.19}, "structure": {"cell": {"a": 4.234, "c": 8.466}, "sites": [["Mg", "1a", 0, 0, 0], ["Mg", "1b", 0, 0, 0.5], ["Mg", "4i", 0, 0.5, 0.2488], ["Zn", "1c", 0.5, 0.5, 0], ["V", "1d", 0.5, 0.5, 0.5], ["O", "2e", 0, 0.5, 0.5], ["O", "2f", 0, 0.5, 0], ["O", "2g", 0, 0, 0.2499], ["O", "2h", 0.5, 0.5, 0.2474]], "relaxed_in": "r²SCAN+U (U = 1 eV on V)", "starting_structure": "a calculated one from the Materials Project"}, "ground_state": {"method": "r²SCAN+U", "program": "dft", "energy_above_hull_meV_per_atom": 53, "magnetic_order": "antiferromagnetic"}, "notes_on_the_results": {"notes": ["It isn't an altermagnet, since a translation takes one spin's atoms to the other's, which makes the two spins' bands the same at every k-point. None of the orders that were searched is one."]}}